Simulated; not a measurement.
{"formula": "BaLaMnSe4", "space_group": "Cmcm", "property": "phonon spectrum", "method": {"name": "harmonic phonons by finite displacements in r²SCAN+rVV10", "program": "Our DFT code for the forces and phonopy 4.13 for the interpolation, with our own scripts for the force constants and sums", "known_error": "In our tests of r²SCAN, 11 of 136 crystals with a measured structure had an imaginary mode, and in 7 crystals whose lowest mode was at 20i to 73i cm⁻¹, VASP's lay within 9 cm⁻¹ of it."}, "notes": ["The force constants are from frozen waves at 6 distinct wavevectors, on a superlattice that is at least 13 Å across.", "The electrons are smeared by 0.15 eV, which weakens any anomaly that comes from the Fermi surface.", "The zone's boundary is listed only where a wave doubles the cell.", "The k-points can move a metal's low modes far: in our tests a denser mesh raised one by half in one metal, and made a large imaginary one real in another.", "The dispersion's lines are in the reciprocal axes of the conventional cell, and run from Γ up to the wave that doubles the primitive cell. A point with * is interpolated, which is least sure for the lowest branches, and can make a real mode imaginary.", "A negative frequency is an imaginary one.", "Wavevectors q are in the reciprocal axes of the conventional cell. After ≡ comes the shortest equivalent one.", "The remaining notes are on the crystal's structure and ground state.", "Without a U, r²SCAN+rVV10 can turn an insulating sulfide or selenide with moments into a metal, as r²SCAN did GaV₄S₈ in our tests, though most such metals had no gap in HSE06 either.", "r²SCAN+rVV10 can give a metal moments that are too large, or that the real one lacks, and can choose the wrong order."], "caution": "Some of these results are doubtful; see the notes after them.", "structure": {"cell": {"a": 6.85, "b": 15.811, "c": 6.919}, "sites": [["Ba", "4c", 0, 0.1076, 0.25], ["La", "4c", 0, 0.3828, 0.25], ["Mn", "4c", 0, 0.752, 0.25], ["Se", "4c", 0, 0.571, 0.25], ["Se", "4c", 0, 0.9118, 0.25], ["Se", "8d", 0.25, 0.25, 0]], "relaxed_in": "r²SCAN+rVV10", "starting_structure": "a calculated one from the Alexandria database"}, "values": {"has_imaginary_modes": true, "most_imaginary_frequency_cm-1": -65, "most_imaginary_at": "Γ", "highest_frequency_cm-1": 290, "optical_frequencies_at_gamma_cm-1": [-65, -60, -34, -29, 37, 65, 65, 65, 66, 67, 68, 77, 77, 78, 92, 93, 94, 95, 96, 99, 103, 104, 112, 114, 115, 126, 128, 133, 142, 142, 158, 167, 185, 198, 210, 259, 260, 289, 290], "frequencies_at_zone_boundary_cm-1": {"q = (1, 0, 0) ≡ (0, 1, 0)": [-62, -52, -50, -30, 32, 35, 36, 55, 56, 56, 63, 66, 67, 69, 77, 81, 81, 85, 85, 91, 92, 94, 94, 98, 105, 107, 113, 126, 128, 129, 134, 148, 152, 157, 169, 182, 201, 211, 259, 260, 289, 290], "q = (1/2, 1/2, 0)": [-58, -43, 8, 12, 37, 53, 54, 55, 57, 60, 64, 72, 74, 75, 79, 80, 84, 85, 90, 92, 96, 99, 110, 114, 116, 117, 117, 126, 136, 142, 145, 146, 152, 153, 166, 169, 183, 197, 269, 269, 283, 284], "q = (1, 0, 1/2) ≡ (0, 1, 1/2)": [-51, -51, -17, -17, 34, 34, 57, 57, 63, 63, 64, 64, 74, 74, 78, 78, 88, 88, 92, 92, 95, 95, 113, 113, 115, 115, 132, 132, 133, 133, 144, 144, 152, 152, 168, 168, 192, 192, 269, 269, 284, 284], "q = (0, 0, 1/2)": [-50, -50, 31, 31, 36, 36, 52, 52, 60, 60, 70, 70, 77, 77, 77, 77, 82, 82, 91, 91, 98, 98, 107, 107, 117, 117, 122, 122, 139, 139, 145, 145, 152, 152, 167, 167, 190, 190, 269, 269, 284, 284], "q = (1/2, 1/2, 1/2)": [-16, -16, 31, 31, 40, 40, 52, 52, 58, 58, 66, 66, 78, 78, 87, 87, 88, 88, 92, 92, 103, 103, 107, 107, 115, 115, 123, 123, 130, 130, 135, 135, 142, 142, 189, 189, 197, 197, 252, 252, 286, 286]}, "dispersion_cm-1": {"(ζ, 0, 0)": {"ζ = 0": [-65, -60, -34, -29, 0, 0, 0, 37, 65, 65, 65, 66, 67, 68, 77, 77, 78, 92, 93, 94, 95, 96, 99, 103, 104, 112, 114, 115, 127, 128, 133, 142, 142, 158, 167, 185, 198, 210, 259, 260, 289, 290], "ζ = 1/2*": [-58, -43, -16, 15, 47, 51, 52, 55, 59, 63, 65, 67, 71, 73, 74, 79, 85, 89, 92, 95, 95, 102, 109, 112, 115, 117, 121, 128, 135, 140, 143, 145, 152, 153, 167, 169, 183, 197, 269, 269, 283, 284], "ζ = 1": [-62, -52, -50, -30, 32, 35, 36, 55, 56, 56, 63, 66, 67, 69, 77, 81, 81, 85, 85, 91, 92, 94, 94, 98, 105, 107, 113, 126, 128, 129, 134, 148, 152, 157, 169, 182, 201, 211, 259, 260, 289, 290]}, "(0, ζ, 0)": {"ζ = 0": [-65, -60, -34, -29, 0, 0, 0, 37, 65, 65, 65, 66, 67, 68, 77, 77, 78, 92, 93, 94, 95, 96, 99, 103, 104, 112, 114, 115, 127, 128, 133, 142, 142, 158, 167, 185, 198, 210, 259, 260, 289, 290], "ζ = 1/2*": [-61, -61, -38, -31, 20, 24, 35, 36, 60, 62, 65, 66, 68, 70, 72, 79, 82, 89, 90, 92, 94, 95, 100, 102, 106, 107, 114, 120, 124, 126, 134, 139, 153, 159, 168, 184, 199, 211, 259, 260, 289, 290], "ζ = 1": [-62, -52, -50, -30, 32, 35, 36, 55, 56, 56, 63, 66, 67, 69, 77, 81, 81, 85, 85, 91, 92, 94, 94, 98, 105, 107, 113, 126, 128, 129, 134, 148, 152, 157, 169, 182, 201, 211, 259, 260, 289, 290]}, "(0, 0, ζ)": {"ζ = 0": [-65, -60, -34, -29, 0, 0, 0, 37, 65, 65, 65, 66, 67, 68, 77, 77, 78, 92, 93, 94, 95, 96, 99, 103, 104, 112, 114, 115, 127, 128, 133, 142, 142, 158, 167, 185, 198, 210, 259, 260, 289, 290], "ζ = 1/4*": [-57, -43, -40, -13, 26, 31, 39, 51, 59, 63, 69, 70, 73, 73, 74, 79, 79, 88, 89, 97, 98, 101, 102, 107, 107, 117, 118, 121, 125, 129, 137, 141, 144, 155, 168, 185, 195, 197, 259, 270, 283, 289], "ζ = 1/2": [-50, -50, 31, 31, 36, 36, 52, 52, 60, 60, 70, 70, 77, 77, 77, 77, 82, 82, 91, 91, 98, 98, 107, 107, 117, 117, 122, 122, 139, 139, 145, 145, 152, 152, 167, 167, 190, 190, 269, 269, 284, 284]}}, "density_of_states": {"bin_width_cm-1": 20, "percent_of_modes": [1, 4, 8, 16, 14, 13, 11, 7, 2, 7, 0, 0, 2, 3, 4], "percent_imaginary": 7.4}, "mean_frequency_cm-1": null, "zero_point_energy_meV_per_atom": null, "vibrational_entropy_J_per_K_mol_atoms": null, "isochoric_heat_capacity_J_per_K_mol_atoms": null}, "ground_state": {"method": "r²SCAN+rVV10", "program": "our DFT code", "energy_above_hull_meV_per_atom": 112, "magnetic_order": "ferromagnetic"}, "notes_on_the_results": {"notes": ["The imaginary modes weren't calculated again with more k-points, although too few can make one where the bands are steep.", "There are imaginary modes at 6 of the 6 wavevectors that were calculated. The lowest calculated mode is 65i cm⁻¹ at Γ. It has 74% of its kinetic energy on Se and 26% on La, and moves the atoms mostly along c. Se moves furthest. So in r²SCAN the crystal would distort at 0 K, but that functional can invent such a mode in a magnetic metal. In our test it gave a stable ferromagnet (hcp Co) a mode of about 250i cm⁻¹ in two codes, where PBEsol has a real one at 266 cm⁻¹.", "The sums over the modes don't count as values, since they need every mode to be real. With every imaginary mode, which is 7.4% of all, taken as a real one of the same size, the sums over the zone give a mean frequency of 114 cm⁻¹, a zero-point energy of 21.2 meV per atom, and at 298 K an entropy of 45.0 and a heat capacity of 24.1 J/(K·mol of atoms). The lowest gap in the spectrum runs from 211 to 252 cm⁻¹.", "It's calculated as a metal, without LO–TO splitting, so if the real crystal has a gap, the top of each band of modes may be too low.", "The forces are those of its calculated ferromagnetic order at 0 K."]}, "run_times": {"this_property": ["Our DFT code, r²SCAN+rVV10 single point, 64 runs (spin-polarised): from 36 s (14 atoms, 128 k-points) to 4.5 min (28 atoms, 64 k-points) on 16 vCPUs, summing to 2.0 h.", "phonopy, phonon spectrum and thermal properties from given force constants (14 atoms): 2 s on 4 vCPUs (AMD EPYC).", "phonopy, phonon density of states from given force constants (14 atoms): 2 s on 4 vCPUs (AMD EPYC).", "phonopy, phonon dispersion from given force constants (14 atoms): 2 s on 4 vCPUs (AMD EPYC).", "Together these used 32 vCPU-hours."]}}